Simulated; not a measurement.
{"formula": "SrCl2·2H2O", "space_group": "C2/c", "property": "Seebeck coefficient against doping and temperature", "of": {"carriers": "electrons"}, "method": {"name": "Boltzmann equation at a constant relaxation time, on HSE06's bands with spin–orbit coupling, as our own script fitted them to its levels and r²SCAN's", "program": "The DFT code and BoltzTraP2 26.3.1", "known_error": "In our only tests with gaps over 1 eV in r²SCAN, on three oxides and TiCoSb, whose gaps reach 2.2 eV, it fell short of all 14 measured coefficients, typically by a third."}, "notes": ["BoltzTraP2 interpolated the bands from 205 k-points that symmetry leaves distinct, and misses further points near the edges by about 1 meV.", "Each mass is that of one parabolic band with as many electrons and the same conductivity or Seebeck coefficient.", "The values without an axis are for grains of all orientations side by side. In so low a symmetry the axes are the conductivity's principal ones, which are found anew at each doping and temperature.", "While one sign of carrier conducts, the coefficient depends on how the relaxation time changes with energy, and not on its length. The second set of values has scattering in proportion to the density of states, which in doped crystals missed measurements by more, nearly always falling short, and sometimes had the wrong sign.", "The highest power factor is sought among the dopings of 10¹⁷ to 10²¹ per cm³ that give the coefficient the carriers' own sign, and leave the Fermi level within 0.5 eV of the gap.", "Doping only moves the Fermi level in the static crystal's bands, which is crude at 10²¹ per cm³. Phonon drag and polarons are left out, and whether the crystal can be so doped or so heated isn't calculated.", "The remaining notes are on the crystal's structure and ground state.", "The gap in r²SCAN+rVV10 is typically 20 to 30% too narrow, by our tests."], "caution": "Some of these results are doubtful; see the notes after them.", "structure": {"cell": {"a": 11.596, "b": 6.359, "c": 6.633, "beta": 106.23}, "sites": [["Sr", "4e", 0, 0.2391, 0.25], ["O", "8f", 0.1094, 0.0837, 0.9734], ["H", "8f", 0.1222, 0.1966, 0.8799], ["H", "8f", 0.1904, 0.0466, 0.057], ["Cl", "8f", 0.1477, 0.4068, 0.6564]], "relaxed_in": "r²SCAN+rVV10", "starting_structure": "a measured one, of the deuterated compound, from the Crystallography Open Database"}, "values": {"net_doping_per_cm3": [1e+18, 1e+19, 1e+20, 1e+21], "seebeck_coefficient_microvolt_per_K": {"300 K": [-375, -187, -56, null], "600 K": [-465, -270, -104, null], "900 K": [-518, -322, -143, null]}, "seebeck_coefficient_with_scattering_by_density_of_states_microvolt_per_K": {"300 K": [-326, -146, -35, null], "600 K": [-416, -224, -70, null], "900 K": [-468, -273, -101, null]}, "seebeck_coefficient_by_axis_microvolt_per_K": {"best conducting": {"300 K": [-375, -187, -56, null], "600 K": [-465, -270, -104, null], "900 K": [-518, -322, -143, null]}, "second": {"300 K": [-374, -187, -55, null], "600 K": [-464, -270, -104, null], "900 K": [-517, -321, -142, null]}, "third": {"300 K": [-375, -187, -56, null], "600 K": [-465, -271, -105, null], "900 K": [-519, -322, -143, null]}}, "conductivity_over_relaxation_time_1e18_per_ohm_m_s": {"300 K": [0.07, 0.69, 6.6, null], "600 K": [0.068, 0.68, 6.5, null], "900 K": [0.066, 0.66, 6.4, null]}, "conductivity_over_relaxation_time_by_axis_1e18_per_ohm_m_s": {"best conducting": {"300 K": [0.072, 0.71, 6.8, null], "600 K": [0.07, 0.69, 6.7, null], "900 K": [0.068, 0.68, 6.5, null]}, "second": {"300 K": [0.07, 0.7, 6.6, null], "600 K": [0.068, 0.68, 6.5, null], "900 K": [0.066, 0.66, 6.3, null]}, "third": {"300 K": [0.068, 0.67, 6.4, null], "600 K": [0.066, 0.66, 6.3, null], "900 K": [0.064, 0.64, 6.2, null]}}, "fermi_level_above_the_conduction_band_bottom_eV": {"300 K": [-0.05, 0.03, 0.19, null], "600 K": [-0.15, -0.02, 0.18, null], "900 K": [-0.27, -0.09, 0.16, null]}, "conductivity_mass_in_electron_masses": {"300 K": [0.4, 0.41, 0.43, null], "600 K": [0.41, 0.42, 0.43, null], "900 K": [0.43, 0.43, 0.44, null]}, "seebeck_mass_in_electron_masses": {"300 K": [0.4, 0.4, 0.41, null], "600 K": [0.4, 0.4, 0.41, null], "900 K": [0.4, 0.4, 0.41, null]}, "highest_power_factor_over_relaxation_time_1e10_W_per_m_K2_s": {"300 K": 2.6, "600 K": 7.2, "900 K": 13}, "doping_at_that_power_factor_per_cm3": {"300 K": 2e+19, "600 K": 6e+19, "900 K": 1e+20}, "seebeck_coefficient_at_that_power_factor_microvolt_per_K": {"300 K": -130, "600 K": -132, "900 K": -138}, "gap_of_these_bands_eV": 6.68}, "ground_state": {"method": "r²SCAN+rVV10", "program": "dft", "energy_above_hull_meV_per_atom": 0, "magnetic_order": "none"}, "notes_on_the_results": {"notes": ["The bands are r²SCAN's, corrected by a fit to HSE06's own levels at 42 k-points. Near the edges the fit misses a point that is left out of it by about 1 meV, on average.", "The bands have a gap of 6.68 eV, against a gap of 5.96 eV in r²SCAN with spin–orbit coupling.", "Within 0.3 eV of their bottom, the conduction bands have minima at Γ (one valley).", "A null Seebeck coefficient at one doping is where the Fermi level would lie over 0.5 eV beyond the gap, which wasn't calculated."]}, "run_times": {"this_property": ["r²SCAN single point (18 atoms, 48 k-points): 7 s on 4 vCPUs (AMD EPYC).", "r²SCAN single point (18 atoms, 180 k-points): 5 s on 16 vCPUs (AMD EPYC).", "r²SCAN single point with band energies (18 atoms, 48 k-points, bands at 92 k-points): 8 s on 16 vCPUs (AMD EPYC).", "r²SCAN single point with band energies (18 atoms, 48 k-points, bands at 5 k-points): 7 s on 4 vCPUs (AMD EPYC).", "r²SCAN+SOC single point with band energies, 4 runs (18 atoms, 48 k-points): from 9 s (bands at 10 k-points) to 22 s (bands at 130 k-points) on 16 vCPUs (AMD EPYC), summing to 65 s.", "Gaussian-process model of a hybrid's correction to the bands, 3 runs: 2 s each on 4 vCPUs (Intel Xeon), summing to 6 s.", "HSE06+SOC single point with band energies, 2 runs (18 atoms, 3×3×3 k-mesh, light settings): 61 s (bands at 14 k-points) and 64 s (bands at 18 k-points) on 16 vCPUs (AMD EPYC).", "BoltzTraP2, band interpolation and Boltzmann transport (18 atoms, 10 bands, 205 irreducible k-points): 8 s on 4 vCPUs (Intel Xeon).", "BoltzTraP2, band interpolation and search for valleys (18 atoms, 10 bands, 205 irreducible k-points): 2 s on 4 vCPUs (Intel Xeon).", "Together these used 56 vCPU-minutes."]}}